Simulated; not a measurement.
{"formula": "Mg2WO5", "space_group": "Cmcm", "property": "dielectric response", "method": {"name": "r²SCAN perturbation theory, at 0 K", "program": "dft", "known_error": "In our tests against measurements, in r²SCAN, electronic permittivities under 5, in transition metals' compounds, were typically 10% off (4 crystals)."}, "notes": ["The indices and the reflectance, at normal incidence, hold well below the gap and above the vibrations, and the polarisability is by Clausius and Mossotti's relation. A single permittivity is a mean over directions, and the single index and the reflectance follow from the mean electronic permittivity. The principal indices are listed lowest first, and the birefringence is their spread.", "Tensors have x along a and y in the plane of a and b, and a Born tensor is that of the atom at its site's listed position, with a row for each direction of the field. An element's sites are numbered in the structure's order.", "The listed frequencies are harmonic, at Γ and transverse, with each degenerate set given once. Stability away from Γ wasn't calculated.", "The values leave out spin–orbit coupling.", "The remaining notes are on the crystal's structure and ground state.", "The gap in r²SCAN is typically 20 to 30% too narrow, by our tests."], "caution": "Some of these results are doubtful; see the notes after them.", "values": {"static_permittivity": null, "electronic_permittivity": 3.86, "ionic_permittivity": null, "refractive_index": 1.96, "principal_refractive_indices": [1.884, 1.983, 2.021], "birefringence": 0.138, "reflectance_below_the_gap": 0.106, "electronic_polarisability_Å3_per_formula_unit": 11.1, "static_permittivity_tensor": null, "electronic_permittivity_tensor": [[4.09, 0, 0], [0, 3.55, 0], [0, 0, 3.93]], "born_charges_e": [{"site": "Mg", "mean": 2.2, "tensor": [[1.86, 0, 0], [0, 2.12, -0.13], [0, -0.17, 2.61]]}, {"site": "W", "mean": 7.17, "tensor": [[8.81, 0, 0], [0, 5.86, 0], [0, 0, 6.83]]}, {"site": "O1", "mean": -2.82, "tensor": [[-6.29, 0, 0], [0, -1.03, 0], [0, 0, -1.14]]}, {"site": "O2", "mean": -2.09, "tensor": [[-1.1, 0, 0], [0, -2.58, -1.22], [0, -1.09, -2.6]]}, {"site": "O3", "mean": -2.27, "tensor": [[-2.01, 0, 0], [0, -1.96, 1.07], [0, 0.67, -2.86]]}], "infrared_active_frequencies_cm-1": [29, 113, 208, 253, 281, 286, 294, 344, 357, 386, 390, 470, 562, 566, 580, 673, 729, 860], "permittivity_that_each_adds": null, "other_optical_frequencies_cm-1": [12, 89, 138, 157, 194, 195, 213, 230, 257, 268, 281, 285, 317, 344, 374, 395, 415, 458, 484, 538, 539, 561, 575, 607, 678, 860, 889], "highest_polar_longitudinal_frequency_cm-1": 916}, "structure": {"cell": {"a": 3.804, "b": 10.061, "c": 10.006}, "sites": [["Mg", "8f", 0, 0.1426, 0.0576], ["W", "4c", 0, 0.8223, 0.25], ["O", "4c", 0, 0.2838, 0.25], ["O", "8f", 0, 0.0446, 0.6243], ["O", "8f", 0, 0.2995, 0.5947]], "relaxed_in": "r²SCAN", "starting_structure": "a calculated one from the Alexandria database"}, "ground_state": {"method": "r²SCAN", "program": "dft", "energy_above_hull_meV_per_atom": 74, "magnetic_order": "none"}, "notes_on_the_results": {"notes": ["The static permittivity is too unsure to count as a result. A polar vibration, at 29 cm⁻¹, is too near zero to tell whether the crystal would distort, since for such a vibration a real frequency under 32 cm⁻¹ can't be told from an imaginary one. As calculated, the static permittivity would be 475 along a, 8.05 along b and 22.9 along c, with a mean of 168. The polar vibrations' mean frequency, weighted by what each adds and taken over inverse squares, is only roughly 30 cm⁻¹.", "The lowest optical vibration's kinetic energy is 99% W, and the highest one's 98% O.", "The structure's symmetry forbids piezoelectricity."]}, "run_times": {"this_property": ["r²SCAN DFPT Γ-point phonons, permittivity and Born charges with their ground state (16 atoms, 48 k-points, further k-points of its own for the field's response): 79 s on 4 vCPUs (Intel Xeon 6975P-C).", "r²SCAN DFPT Γ-point phonons with their ground state (16 atoms, 180 k-points): 47 s on 16 vCPUs (AMD EPYC).", "Together these used 18 vCPU-minutes."]}}